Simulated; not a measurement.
{"formula": "CsSr2AtO6", "space_group": "R3", "property": "refractive index and optical absorption", "method": {"name": "r²SCAN by independent particles, moved to HSE06's gap, without excitons, local fields, phonons or spin–orbit coupling", "program": "dft", "known_error": "In our tests on 54 crystals with direct gaps over 1.2 eV, it missed the refractive index measured below the gap by 3% on average, while Abbe numbers were about a quarter too high, and absorption near the edge was often only half the measured."}, "notes": ["If p, d or f levels of At form a band edge, spin–orbit coupling mixes them, which can brighten a weak or forbidden transition, though not one that parity forbids.", "The onsets share the error of HSE06's gap. In our tests on 150 semiconductors to which it gave 1 to 4 eV, HSE06 missed the measured gap by 0.3 eV on average, and was up to about 1 eV too narrow in ionic ones.", "The remaining notes are on the crystal's structure and ground state.", "Nearly all the compounds of At from which the hull is built are copies of like elements' compounds, so a missing competing phase is likelier than usual.", "Spin–orbit coupling, left out unless a result names it, is strong in At. In our r²SCAN tests it raised four astatides' formation energies by 0.2 eV per At atom, lowered KAtF₄'s by as much, and narrowed the astatides' gaps by up to 0.9 eV.", "The gap in r²SCAN is typically 20 to 30% too narrow, by our tests."], "caution": "Some of these results are doubtful; see the notes after them.", "structure": {"cell": {"a": 6.238, "c": 16.827}, "sites": [["Cs", "3a", 0, 0, 0], ["Sr", "3a", 0, 0, 0.217], ["Sr", "3a", 0, 0, 0.7411], ["At", "3a", 0, 0, 0.541], ["O", "9b", 0.0217, 0.2831, 0.4775], ["O", "9b", 0.123, 0.7328, 0.2826]], "relaxed_in": "r²SCAN", "starting_structure": "a guess, made by putting other elements into another crystal's structure, with its cell estimated from like compounds, by learned potentials and a fit to DFT's volumes"}, "values": {"refractive_index_at_long_wavelengths": 1.84, "electronic_permittivity": 3.39, "refractive_index_at_589_nm": 1.9, "refractive_index_at_589_nm_by_polarisation": {"across c": 1.9, "along c": 1.89}, "birefringence_at_long_wavelengths": 0.012, "birefringence_at_589_nm": 0.012, "abbe_number": 16, "onset_of_direct_absorption_at_1_per_μm_eV": 3.16, "onset_above_band_gap_eV": 0.32, "onset_of_direct_absorption_at_10_per_μm_eV": 3.33, "direct_absorption_at_589_nm_per_μm": 0, "efficiency_of_an_ideal_solar_cell_0.5_μm_thick_by_direct_absorption_percent": 2.9}, "ground_state": {"method": "r²SCAN", "program": "dft", "energy_above_hull_meV_per_atom": 53, "magnetic_order": "none"}, "notes_on_the_results": {"notes": ["Every transition is moved up by 1.13 eV, which makes the least direct gap 2.90 eV, as in HSE06. The band gap in HSE06 is 2.84 eV, and without phonons nothing is absorbed between the two.", "The transition across r²SCAN's least direct gap, at Γ, is weak: its Kane energy 2|p|²/m is 0.02 eV, as a mean over polarisations (0.00 across c and 0.06 along c). The first transition at that point whose mean Kane energy is 1 eV or more lies 0.92 eV higher.", "The polarisations' onsets lie close together: their spread, from where one reaches 1 per μm to where all do, is 0.01 eV.", "Up to 10 eV, the mean ε₂, smoothed by 0.1 eV, has peaks of 1.0 at 3.4 eV, 2.9 at 4.1 eV, 10 at 8.0 eV and 4.2 at 9.1 eV.", "Sunlight (AM1.5G) offers 2.8 mA/cm² above the band gap of 2.84 eV, of which a film 500 nm thick on a mirror, with no reflection at its front, absorbs 1.3 by direct transitions. With only the radiative loss of a perfect absorber with that gap, a film's efficiency would be 2.9%.", "Spin–orbit coupling, which is left out, widens the least direct gap by 0.05 eV, and may move the onsets by as much."]}, "run_times": {"this_property": ["HSE06 single point with band energies (10 atoms, 4×4×4 k-mesh, bands at 1 k-point): 46 s on 16 vCPUs (Intel Xeon).", "r²SCAN single point with independent-particle optics, 2 runs (10 atoms, 98 k-points): 27 s (1 k-point for the optics, 27 empty bands) and 5.5 min (48 empty bands, k·p interpolation between the k-points) on 4 vCPUs (Intel Xeon).", "Together these used 36 vCPU-minutes."]}}